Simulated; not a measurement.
{"formula": "SrRu2O6", "space_group": "P-31m", "property": "core-level binding energy in X-ray photoemission", "of": {"line": "O 1s"}, "method": {"name": "HSE06 without the valence electrons' spin–orbit coupling, with a core electron taken out of one atom in a supercell of 54 atoms, and the valence electrons relaxed (ΔSCF)", "program": "dft", "known_error": "In our tests without moments, this calculation in HSE06 missed 25 measured lines of B to Ti by 0.45 eV on average, mostly on the low side."}, "notes": ["The spins were started in the crystal's antiferromagnetic order.", "Counted from the valence band's top, an energy tells as much of that top as of the atom's charge, and a spectrum that is counted from the Fermi level would lie higher.", "The energies are the calculation's own, with no measured line to set their scale. In the supercell, the DFT code's search for a lower state of the electrons was off. Satellites, vibrations and surfaces are left out.", "The remaining notes are on the crystal's structure and ground state.", "r²SCAN can choose the wrong magnetic order, or give one to a crystal that really has none."], "caution": "The crystal's structure or ground state is in some doubt; see the notes after the results.", "structure": {"cell": {"a": 5.216, "c": 5.255}, "sites": [["Sr", "1a", 0, 0, 0], ["Ru", "2d", "1/3", "2/3", 0.5], ["O", "6k", 0.379, 0, 0.2999]], "relaxed_in": "r²SCAN", "starting_structure": "a calculated one from the Materials Project"}, "values": {"binding_energy_from_the_valence_band_top_eV": 527.05, "counted_from": "the valence band's top"}, "ground_state": {"method": "r²SCAN", "program": "dft", "energy_above_hull_meV_per_atom": 0, "magnetic_order": "antiferromagnetic"}, "notes_on_the_results": {"notes": ["The same calculation in plain r²SCAN gives 528.57 eV. Part of that difference is the core's own, and alike in all of the element's crystals.", "The hole leaves the supercell charged. The DFT code adds 0.25 eV for its periodic images, with the electrons' permittivity of 4.0 to 10.1 that it gives in PBEsol+U.", "The remaining notes are on the crystal's structure and ground state.", "Without a U, the gap in r²SCAN of a compound with moments on an open d shell can be several times too narrow.", "The ground state leaves out spin–orbit coupling, which is strong on Ru, and can change or remove the moments, and with them the order and any gap."]}, "run_times": {"this_property": ["HSE06 single point (18 atoms, 54 k-points, spin-polarised): 21 s on 16 vCPUs (AMD EPYC).", "PBEsol+U DFPT permittivity and Born charges with their ground state (18 atoms, 196 k-points, 256-point k-mesh for the field's response in a reduced basis, spin-polarised): 3.5 min on 16 vCPUs (AMD EPYC).", "pydefect, image-charge correction: 2 s on 4 vCPUs (Intel Xeon).", "HSE06 ΔSCF core-level binding energy from a ground state and a core-hole run (54 atoms, 18 k-points, spin-polarised): 57 min on 32 vCPUs (AMD EPYC).", "r²SCAN single point (18 atoms, 54 k-points, spin-polarised): 10 s on 4 vCPUs (AMD EPYC).", "r²SCAN ΔSCF core-level binding energy from a ground state and a core-hole run (54 atoms, 18 k-points, spin-polarised): 2.3 min on 16 vCPUs (AMD EPYC).", "Together these used 32 vCPU-hours."]}}